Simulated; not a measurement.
{"formula": "C11H13Br2N3Ni", "space_group": "P-1", "property": "Bader charges", "method": {"name": "r²SCAN+rVV10, with Bader's analysis of the density", "program": "our DFT code", "known_error": "In our tests on over 100 crystals, our DFT code's and VASP's mean charges of an element differed by 0.01 e in the median, and by about 0.3 e at most, in perchlorates, where our DFT code's match a calculation with all the electrons."}, "notes": ["Sites are numbered by element in the order of the structure's list, and are given only where an element's atoms differ by 0.05 e or more.", "A Bader charge is not an oxidation state: in a salt it's usually smaller, and in an alloy it also counts how the atoms share the space.", "Our own script averages the atoms' charges, and gives any maximum of the density on a bond between two like atoms of a non-metal or metalloid to those atoms.", "The remaining notes are on the crystal's structure and ground state.", "Without a U, the gap in r²SCAN+rVV10 of a compound with moments on an open d shell can be several times too narrow.", "r²SCAN+rVV10 can choose the wrong magnetic order, or give one to a crystal that really has none."], "structure": {"cell": {"a": 7.368, "b": 8.63, "c": 10.758, "alpha": 72.03, "beta": 73.13, "gamma": 84.02}, "sites": [["N", "2i", 0.0365, 0.4289, 0.2003], ["N", "2i", 0.0657, 0.2675, 0.2097], ["N", "2i", 0.3304, 0.7301, 0.6565], ["H", "2i", 0.0408, 0.7624, 0.046], ["H", "2i", 0.0714, 0.5684, 0.5992], ["H", "2i", 0.1038, 0.3859, 0.724], ["H", "2i", 0.1786, 0.0181, 0.1015], ["H", "2i", 0.2046, 0.7365, 0.1416], ["H", "2i", 0.1968, 0.2685, 0.411], ["H", "2i", 0.2846, 0.7487, 0.9669], ["H", "2i", 0.2433, 0.5698, 0.3668], ["H", "2i", 0.3682, 0.1266, 0.9703], ["H", "2i", 0.3977, 0.4486, 0.9396], ["H", "2i", 0.3899, 0.0462, 0.1382], ["H", "2i", 0.4289, 0.3332, 0.6874], ["H", "2i", 0.4801, 0.0892, 0.3845], ["Ni", "2i", 0.1109, 0.8963, 0.648], ["C", "2i", 0.1073, 0.5184, 0.6963], ["C", "2i", 0.1653, 0.5221, 0.0929], ["C", "2i", 0.1738, 0.7013, 0.0604], ["C", "2i", 0.2141, 0.2589, 0.1044], ["C", "2i", 0.2799, 0.4159, 0.0293], ["C", "2i", 0.2917, 0.1034, 0.0773], ["C", "2i", 0.3046, 0.5714, 0.6764], ["C", "2i", 0.3358, 0.32, 0.3832], ["C", "2i", 0.362, 0.4842, 0.3601], ["C", "2i", 0.4553, 0.4605, 0.6705], ["C", "2i", 0.4933, 0.2175, 0.3716], ["Br", "2i", 0.1467, 0.8838, 0.4128], ["Br", "2i", 0.22, 0.0589, 0.7577]], "relaxed_in": "r²SCAN+rVV10", "starting_structure": "a measured one from the Crystallography Open Database"}, "values": {"mean_charges_e": {"N": -1.01, "H": 0.07, "Ni": 1.06, "C": 0.2, "Br": -0.61}, "charges_of_unlike_sites_e": {"N1": -0.88, "N2": -0.81, "N3": -1.33, "H1": 0.07, "H2": 0.06, "H3": 0.11, "H4": 0.06, "H5": 0.04, "H6": 0.09, "H7": 0.06, "H8": 0.07, "H9": 0.04, "H10": 0.08, "H11": 0.05, "H12": 0.11, "H13": 0.11, "C1": 0.36, "C2": 0.42, "C3": -0.01, "C4": 0.5, "C5": -0.02, "C6": -0.01, "C7": 0.53, "C8": -0.01, "C9": -0.04, "C10": -0.02, "C11": 0.52}, "mean_basin_volumes_Å3": {"N": 11.3, "H": 6.3, "Ni": 11.5, "C": 10.0, "Br": 36.3}}, "ground_state": {"method": "r²SCAN+rVV10", "program": "our DFT code", "energy_above_hull_meV_per_atom": 192, "magnetic_order": "antiferromagnetic"}, "run_times": {"this_property": ["Our DFT code, r²SCAN+rVV10 single point with Bader charges (120 atoms, 48 k-points, spin-polarised): 10 min on 16 vCPUs (AMD EPYC)."]}}